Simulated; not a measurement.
{"formula": "AgCuGeSe3", "space_group": "Cc", "property": "point defect", "of": {"defect": "Ag vacancy"}, "method": {"name": "HSE06 supercell at one k-point, with the atoms held where r²SCAN left them after a search in PBEsol, and corrected for its size", "program": "VASP 6.6.1, with our DFT code for the band gap and the permittivities, and pydefect 0.10.1 for the correction", "known_error": "This sort of defect wasn't checked systematically, but donors' levels deeper than 0.1 eV were 0.3 eV from measured ones on average, and anion vacancies' 0.5 eV; those tests had no host whose gap r²SCAN closes."}, "notes": ["A shallow level's depth isn't the hybrid's own, since the model takes its mass and permittivity from the study in r²SCAN.", "The remaining notes are on the crystal's structure and ground state.", "r²SCAN puts Cu's and Ag's filled d levels too high, so such a compound's gap is typically 0.6 to 1.1 eV too narrow, and can close."], "caution": "Some of these results are doubtful; see the notes after them.", "structure": {"cell": {"a": 7.029, "b": 12.172, "c": 7.079, "beta": 111.36}, "sites": [["Ag", "4a", 0, 0.2505, 0], ["Cu", "4a", -0.0023, 0.0849, 0.4864], ["Ge", "4a", 0.0222, 0.417, 0.5151], ["Se", "4a", 0.3703, 0.0724, 0.6349], ["Se", "4a", 0.3823, 0.4305, 0.6252], ["Se", "4a", 0.4028, 0.2474, 0.103]], "relaxed_in": "r²SCAN", "starting_structure": "a calculated one from the Materials Project"}, "values": {"host_band_gap_eV": 0.45, "stable_charges": [0, -1], "transition_levels": [{"charges": "0/-1", "above_valence_band_eV": 0.16, "below_conduction_band_eV": 0.29, "kind": "shallow acceptor"}]}, "ground_state": {"method": "r²SCAN", "program": "our DFT code", "energy_above_hull_meV_per_atom": 20, "magnetic_order": "none"}, "notes_on_the_results": {"notes": ["Charges from +1 to −1 were calculated, in a supercell of 48 atoms whose images lie 10.8 Å apart. There, at one mean-value k-point, away from Γ, VASP relaxed six defect structures with PBEsol, and then, with r²SCAN, the best at each charge that the defect held. A relaxation stops, often at its first step in the second functional, once it is predicted to gain under 4 meV more in the first or 8 meV in the second, and that gain is counted. One that runs out of steps may have up to 50 meV left. The size correction (after Kumagai and Oba) uses a static permittivity of 12.9 to 15.9 by axis, from our DFT code's perturbation theory with r²SCAN. That functional gives this crystal a direct gap of only 0.15 eV, so the permittivity is a rough one, from a coarse k-mesh that avoids the points of high symmetry.", "VASP then ran HSE06 on two of the defect's structures and on the perfect cell, with the atoms held. Those are the states that were stable in r²SCAN or might become so, and the hybrid hasn't tested any other charge. The valence-band top is the perfect cell's highest level, moved by r²SCAN's step from its k-point to the true top, and the gap of 0.5 eV is HSE06's by our DFT code.", "As the Fermi level rises through the gap, the defect's charge goes from 0 to −1. (0/−1) is shallow: no deeper state of its hole was found, and a hydrogen-like model with a calculated band mass of 2.4 free-electron masses binds it by roughly 0.16 eV. No positive state was found to be stable in the gap.", "Counting from the valence-band top, the study from r²SCAN's energies, in the same gap, has (0/−1) shallow, about 0.16 eV from the valence-band top by a hydrogen-like model.", "At a charge of −1, its 4 nearest Se (at first 2.62 to 2.65 Å away) move about 0.2 Å inwards.", "In HSE06 some of the charge is in a band at a charge of 0, so that state is left out.", "These further numbers aren't settled. A state at a charge of 0 isn't counted, since some of the charge is in a band. If it is counted, then by HSE06's own states, at 0 and −1, (0/−1) lies 0.16 eV above the valence-band top. The energy of so spread a hole depends on the cell. At its one k-point, the perfect crystal's highest filled level lies 0.03 eV below the valence-band top, and the hole gains up to 0.12 eV by exchange with itself."]}, "run_times": {"this_property": ["Our DFT code, r²SCAN single point (12 atoms, 32 k-points): 19 s on 4 vCPUs (AMD EPYC).", "Our DFT code, HSE06 single point with band energies, 2 runs (12 atoms, 63 k-points): 5.2 min (bands at 4 k-points) and 10 min (bands at 5 k-points) on 16 vCPUs.", "Our DFT code, HSE06 single point (12 atoms, 63 k-points): 2.1 min on 16 vCPUs (AMD EPYC).", "Our DFT code, r²SCAN single point with band energies (12 atoms, 4×4×4 k-mesh, bands at 4 k-points): 10 s on 16 vCPUs (Intel Xeon).", "Our DFT code, r²SCAN DFPT permittivity and Born charges with their ground state (12 atoms, 3×3×3 k-mesh): 13 min on 4 vCPUs (AMD EPYC).", "Our DFT code, r²SCAN DFPT Γ-point phonons with their ground state (12 atoms, 3×3×3 k-mesh): 2.2 min on 4 vCPUs (AMD EPYC 9R45).", "pydefect, finite-size charge corrections, 6 runs: 2 s each on 4 vCPUs, summing to 12 s.", "Its runs, timed or not, include those on the perfect crystal, and the semilocal search for the defect's structures."]}}